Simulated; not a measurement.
{"property": "capture of carriers at a defect's level", "host": "Hf₀.₅Zr₀.₅O₂ in hafnia's polar orthorhombic form, with Hf and Zr in alternate (001) planes", "formula": "HfZrO4", "space_group": "Pc", "defect": "an interstitial N", "symbol": "N_i", "level": "(+3/+2)", "method": "Every value is calculated by DFT, and not measured, in our plane-wave PAW DFT code. Each is under its method's name: the screened hybrid HSE06; DD-r²SCAN, which is r²SCAN with a share of 1/ε∞ = 0.205 of unscreened exact exchange; the middle-range hybrid HISS; or plain r²SCAN, whose gap is too narrow. The cell has 144 sites, on r²SCAN's lattice, with one mean-value k-point and smooth cutoffs centred on 510 eV (HSE06 and HISS) and 540 eV (DD-r²SCAN and r²SCAN). Each charge's start came from a search of many sites, shapes and spins in r²SCAN and HSE06. HSE06 relaxed those starts. To find two states that a downhill path joins, one charge's structure is then given the other charge and relaxed. Each method relaxed both states at those spins, and followed each along the line through the minima, with closed shells kept unpolarised. Lower electronic states were searched for at both minima's structures, and not at the other points. The points take a looser SCF tolerance than the default, which moved a test's energy by under 0.2 meV. Where the carrier leaves its orbital on the defect, the difference of the two curves is extended as a straight line. Levels have Kumagai and Oba's correction (Phys. Rev. B 89, 195205), and count from that method's own band edges. The ions beyond the cell are added, as a second vibration that a point charge displaces, to the relaxation energies, Huang–Rhys factors, light, barriers and cross-sections. Cross-sections follow Alkauskas, Yan and Van de Walle (Phys. Rev. B 90, 075202), on each method's anharmonic curves. All take HSE06's electron–phonon coupling with the bands within 26 meV of the edge, uncorrected for the cell's charge, and a point charge's Sommerfeld factor at HSE06's harmonic mean mass. That analysis is by our own code. There is no spin–orbit coupling, dispersion term, vibrational entropy or narrowing of the gap by vibrations.", "lab_check": {"result": "This kind missed most of the marks that were set before it was compared with measurements. Only its levels passed. The figures are HSE06's, mostly for Si, Ge and GaN, and no gate oxide or silicon nitride was checked.", "levels": "Passed in HSE06 and DD-r²SCAN, and missed in the other two. 55 of 57 were found, and missed by 0.13 eV on average (10% of the gap), and by up to 0.67. DD-r²SCAN's missed by 0.13, HISS's by 0.18 and r²SCAN's by 0.28. Differences within a host missed by 0.14 eV, which is 90% of their mean size, though those over 0.2 eV had the right sign in 93% of pairs. The only three in oxides (Ga₂O₃ and ZnO) were all about 0.4 eV too shallow (34 to 71% of their depth). HSE06's gaps of GaN and AlN are 8% too narrow, and the other hybrids' 5 to 16% too wide. Oxides' gaps may be further off.", "relaxation_energies": "Missed. 20 were too large by 0.17 eV on average (53% of the measured mean), as an offset and not a factor, and the other hybrids' were larger still. In GaN about 0.07 eV of that comes from how the measured ones are defined. Changes within a host were good to 28%, and those over 0.1 eV had the right sign in 96% of pairs. Ten phonon energies were 37% too low, largely as they leave out the ions beyond the cell.", "light": "Missed. All 16 energies were too low, by 0.45 eV on average (17%; DD-r²SCAN's missed by 12% and HISS's by 11%) and by up to 1.3 in ZnO, though changes over 0.2 eV within a host all had the right sign. Ten widths in GaN were within 11% on average, but their order was unreliable.", "cross_sections": "Missed badly. 30 of 44 got a value. The 16 that release under three times their relaxation energy were off by a median factor of 10, and by up to 10⁵. The other 14 were off by a median factor of about 6,000, and by up to 10¹⁰ or more, nearly all too low, as were all 7 at attractive centres.", "barriers": "Missed. The cross-sections' own had a value for only 11, which missed by 0.02 eV on average, or as much as their size. Of the 16 classical barriers on the curves, 8 were under 0.1 eV, and the rest were 0.12 to 2.3 eV. So a high barrier or a small cross-section here doesn't show that the real capture is slow."}, "known_error": "A random sample, of 69 levels of 25 defects, was repeated in HSE06 in a cell about twice as large, at one k-point. In gaps over 2 eV the levels moved by 0.3% of the gap on average, the relaxation energies by 1.5% of their mean and the barriers by 5% of theirs. In narrower gaps those were 1.3%, 7% and 27%, the last mostly in a few cases. Cross-sections typically moved under twofold, but at worst by over 10⁵ (in Ge). By the later, fuller set of those repeats, about one in nine distances between the minima, and one in seven Huang–Rhys factors, moved by 10% or more. Searching 26 crossings in all coordinates changed their barriers by about 20% of their mean, and lowered 5 by over 0.1 eV. In a small cell, VASP's HSE06 repeated 172 sums of the two relaxation energies to 0.3% of their mean in the wider gaps, and to 0.5% in the narrower. In one more it ended in another electronic state, and was 55% higher. A barrier that rests on an extended curve is rough. Searching 47 defects again, with three times the random moves, found a state that was over 0.1 eV lower at 5 of their 154 stable charges (3%), all in oxides.", "definitions": "Q is the mass-weighted distance along the straight line from the higher charge's minimum (x = 0) to the lower's (x = 1). A charge's relaxation energy is its energy at the other's structure above its own minimum. Its phonon energy is from the cell's curvature along Q about that minimum, and its Huang–Rhys factor counts the phonons in its relaxation. A barrier on the curves is the least classical energy at which the two states meet, with the carrier at its band's edge. Tunnelling or a crossing off the line can make a real activation energy far lower, and a repulsive centre's field adds to it. Marcus's is (released − λ)²/4λ, for the mean relaxation energy λ, where the two are within twofold. A capture is inverted if it releases more than the final charge's relaxation energy. Light's energies are vertical ones, between the level and that band's edge. They're given where they lie in the gap and both charges keep the carrier on the defect, and don't show that it glows. A width is at half height, for a Gaussian. It takes one vibration along the line for all those in the cell, and so is narrower than they would give wherever soft and stiff ones both take part. A cross-section is for direct capture by many phonons alone, into one final structure, and is the coefficient over √(3kT/m), with the density-of-states mass. It leaves out capture through excited or hydrogen-like states, other vibrations, Auger capture and light, so a real one can be far larger. The carrier is taken to be in its band, though many oxides trap holes by themselves. A host's atom between the sites, with an empty site beside it, has sometimes just swung aside by about 1 Å, with its bonds whole. A small v is a vacancy.", "notes_with_values_in_HSE06_unless_they_name_another_method": ["In this host HSE06 traps a hole with no defect, about 0.35 eV from its band's edge. So a defect binds one only by as much as its level is deeper than that.", "Some of these results are doubtful; see the notes after them."], "band_gap_eV": {"HSE06": 5.62, "DD-r²SCAN": 6.33, "HISS": 6.49, "r²SCAN": 4.47}, "level_above_valence_band_eV": {"HSE06": 1.64, "DD-r²SCAN": 1.82, "HISS": 2.15, "r²SCAN": 0.7}, "distance_between_the_minima_u½Å": {"HSE06": 6.69, "DD-r²SCAN": 6.64, "HISS": 6.73, "r²SCAN": 6.51}, "longest_move_of_an_atom_Å": {"HSE06": 1.01, "DD-r²SCAN": 1.01, "HISS": 1.03, "r²SCAN": 0.98}, "part_of_each_relaxation_energy_from_ions_beyond_the_cell_eV": 0.29, "states": [{"charge": 3, "net_spin_μB": 0, "structure_in_HSE06": "One N lies between the sites, with 3 O at 1.40 Å, 2 Hf at 2.26 to 2.37 Å and 1 Zr at 2.95 Å.", "relaxation_energy_eV": {"HSE06": 1.95, "DD-r²SCAN": 1.97, "HISS": 2.26, "r²SCAN": 1.41}, "phonon_energy_meV": {"HSE06": 54, "DD-r²SCAN": 54, "HISS": 61, "r²SCAN": 46}, "Huang_Rhys_factor": {"HSE06": 34.0, "DD-r²SCAN": 35.0, "HISS": 36.0, "r²SCAN": 28.0}}, {"charge": 2, "net_spin_μB": 1, "structure_in_HSE06": "One N lies between the sites, with 2 O at 1.34 to 1.35 Å, 1 Zr at 2.25 Å and 3 Hf at 2.56 to 2.85 Å.", "relaxation_is_a_rough_one_from_an_extended_curve_in": "HSE06 and r²SCAN", "relaxation_energy_eV": {"HSE06": 4.66, "DD-r²SCAN": 4.02, "HISS": 4.07, "r²SCAN": 4.24}, "phonon_energy_meV": {"HSE06": 38, "DD-r²SCAN": 39, "HISS": 40, "r²SCAN": 36}, "Huang_Rhys_factor": {"HSE06": 120.0, "DD-r²SCAN": 100.0, "HISS": 97.0, "r²SCAN": 110.0}}], "electron_capture": {"reaction": "N_i(+3) + e⁻ → N_i(+2)", "centre": "attractive", "energy_released_eV": {"HSE06": 3.98, "DD-r²SCAN": 4.51, "HISS": 4.35, "r²SCAN": 3.77}, "barrier_rests_on_an_extended_curve_in": "HSE06, DD-r²SCAN, HISS and r²SCAN", "barrier_on_the_curves_eV": {"HSE06": 0.05, "DD-r²SCAN": 0.02, "r²SCAN": 0.02}, "Marcus's_barrier_eV": {"HISS": 0.11}, "emitted_light_eV": {"DD-r²SCAN": 0.49, "HISS": 0.27}, "doubts_on_the_cross_section": "A value over 2.4e-14 cm² passes what s-wave scattering allows at 300 K, so it only shows that the capture is very fast.", "direct_multiphonon_cross_section_at_300_K_cm²": {"HSE06": 8.2e-13, "DD-r²SCAN": 2.4e-12, "HISS": 2.1e-13, "r²SCAN": 1.9e-12}, "its_range_among_the_hybrids_in_decades": 1.1, "in_HSE06": {"coupling_eV_per_u½Å": 0.043, "coupling_taken_at": "N_i(+2)", "Sommerfeld_factor_at_300_K": 28.0, "coefficient_at_300_K_cm³_per_s": 7.1e-06, "cross_section_cm²": {"150 K": 1.1e-12, "450 K": 7e-13}, "its_activation_energy_near_300_K_eV": -0.01}}, "hole_capture": {"reaction": "N_i(+2) + h⁺ → N_i(+3)", "centre": "repulsive", "energy_released_eV": {"HSE06": 1.64, "DD-r²SCAN": 1.82, "HISS": 2.15, "r²SCAN": 0.7}, "barrier_on_the_curves_eV": {"HSE06": 0.07, "DD-r²SCAN": 0.01, "HISS": 0.01}, "Marcus's_barrier_eV": {"HISS": 0.08}, "absorbed_light_that_frees_the_carrier_eV": {"DD-r²SCAN": 5.85, "HISS": 6.22}, "doubts_on_the_cross_section": "In HSE06 and r²SCAN the curves cross close to the minimum at which the coupling was taken, where a coupling that is linear in the move vanishes, so the cross-section may be off tenfold or more, mostly by being too small.", "direct_multiphonon_cross_section_at_300_K_cm²": {"HSE06": 7.4e-20, "r²SCAN": 7.8e-24}, "in_HSE06": {"coupling_eV_per_u½Å": 0.034, "coupling_taken_at": "N_i(+2)", "Sommerfeld_factor_at_300_K": 0.00048, "coefficient_at_300_K_cm³_per_s": 5.5e-13, "cross_section_cm²": {"150 K": 3.4e-21, "450 K": 3.6e-19}, "its_activation_energy_near_300_K_eV": 0.11}}, "agreement_between_methods": {"the_level_lies": {"in the gap's lower half": "HSE06, DD-r²SCAN, HISS and r²SCAN"}, "the_lower_barrier_on_the_curves_is": {"neither, within 0.05 eV or both too high": "HSE06 and DD-r²SCAN", "the hole's": "HISS", "the electron's": "r²SCAN"}, "the_electron's_capture_is": {"not inverted": "HSE06 and r²SCAN", "inverted": "DD-r²SCAN and HISS"}, "the_hole's_capture_is": {"not inverted": "HSE06, DD-r²SCAN, HISS and r²SCAN"}, "range_of_λ_among_the_hybrids_as_percent_of_its_mean": 10}, "atoms_in_HSE06": {"orbital_that_takes_the_carrier": "By Löwdin's projections at x = 0.44 and one k-point, which can make like atoms differ, it has 42% on N1 (mostly p), 21% on O3 (mostly p), 9% on O2 (mostly p), 7% on O1 (mostly p) and 6% on Zr1 (mostly d), and 1% on the half of the atoms that is furthest from the defect.", "bonds_and_near_distances_that_change_most_Å_from_+3_to_+2": ["O3–N1 1.400 → 2.528", "Hf4–N1 3.611 → 2.776", "Zr1–N1 2.948 → 2.252", "Hf1–N1 2.257 → 2.847", "Hf3–N1 3.440 → 3.020", "Zr3–O3 2.470 → 2.108"], "columns": "atom | place at x = 0, in Å from the defect's middle | move to x = 1, in Å | moments at x = 0 and 1, in μB | Bader charges likewise", "nearest_atoms": ["N1 | 0.00 0.00 0.00 | -0.86 -0.37 0.39 | 0.00 0.52 | 0.36 0.16", "O1 | -1.19 0.14 -0.72 | -0.37 0.03 0.10 | 0.00 0.14 | -0.86 -0.85", "O2 | -0.26 0.59 1.24 | -0.16 -0.03 0.02 | 0.00 0.17 | -0.88 -0.85", "O3 | 0.94 0.83 -0.62 | 0.03 -0.03 -0.29 | 0.00 0.01 | -0.88 -1.37", "Hf1 | 1.95 -1.14 -0.09 | -0.08 0.18 -0.07 | 0.00 0.01 | 2.76 2.79", "Hf2 | -0.83 2.21 -0.19 | 0.17 -0.11 -0.08 | 0.00 0.01 | 2.73 2.73", "O4 | 0.33 -1.99 -1.43 | -0.05 0.04 0.03 | 0.00 0.01 | -1.38 -1.38", "O5 | 0.53 -2.11 1.20 | 0.05 0.02 -0.04 | 0.00 0.01 | -1.37 -1.36", "Zr1 | -1.15 -1.11 2.48 | -0.06 -0.07 -0.02 | 0.00 0.04 | 2.75 2.71", "Zr2 | 1.62 1.75 2.40 | 0.04 0.02 0.04 | 0.00 0.00 | 2.75 2.73", "Hf3 | -0.71 -3.36 -0.13 | -0.02 0.02 0.01 | 0.00 0.00 | 2.79 2.79", "Hf4 | -3.46 -1.03 -0.06 | -0.06 -0.01 -0.01 | 0.00 0.01 | 2.77 2.77", "Zr3 | 1.58 1.79 -2.81 | 0.00 -0.07 0.10 | 0.00 0.00 | 2.74 2.75"]}, "curves_in_HSE06": {"columns": "x | Q in u½Å | the cell's energy in eV above its own minimum, of N_i(+3) | of N_i(+2). Brackets mark a point that the curve leaves out, as one charge's electrons are changing their state there or before it, and a dash one that wasn't obtained.", "points": ["-0.31 | -2.06 | 2.671 | (6.115)", "-0.25 | -1.65 | 1.456 | (4.912)", "-0.18 | -1.19 | 0.633 | (4.106)", "-0.13 | -0.84 | 0.279 | (3.764)", "0.00 | 0.00 | 0.000 | (3.486)", "0.11 | 0.74 | 0.126 | (3.333)", "0.22 | 1.49 | 0.391 | 2.724", "0.33 | 2.23 | 0.683 | 2.031", "0.44 | 2.97 | 0.956 | 1.467", "0.56 | 3.72 | 1.192 | 1.016", "0.67 | 4.46 | 1.372 | 0.640", "0.78 | 5.21 | 1.487 | 0.324", "0.89 | 5.95 | 1.562 | 0.091", "1.00 | 6.69 | 1.663 | 0.000", "1.14 | 7.64 | 1.976 | 0.179", "1.26 | 8.40 | 2.476 | 0.616", "1.38 | 9.23 | 3.305 | 1.406", "1.51 | 10.10 | (4.506) | 2.594"]}, "host_crystal": {"primitive_cell_Å": ["0.0000 5.0511 0.0000", "-0.0077 0.0000 5.0781", "5.2654 0.0000 -0.0080"], "supercell_matrix": [[-2, 1, -1], [1, -2, -1], [-1, -2, 1]], "nearest_image_Å": 12.5, "means_over_directions_in_r²SCAN": {"optical_permittivity": 4.88, "static_permittivity": 23.6, "mean_longitudinal_optical_phonon_meV": 83}, "masses_of_one_band_and_valley_in_HSE06": {"electron": {"density_of_states": 1.8, "harmonic_mean": 1.8}, "hole": {"density_of_states": 2.5, "harmonic_mean": 1.7}}}, "notes_on_the_results": {"notes_with_values_in_HSE06_unless_they_name_another_method": ["This N_i(+2) lies 0.14 eV above the lowest that was found at that charge, and so is metastable. The level between the two charges' lowest states is at 1.50 eV from the valence band's edge.", "In HSE06, DD-r²SCAN, HISS and r²SCAN the carrier changes its orbital on the defect between the minima. The curves keep to one orbital, so barriers beyond that change are less sure.", "In HSE06, DD-r²SCAN, HISS and r²SCAN an atom moves by over 0.6 Å, so one straight vibration describes the change only roughly."]}, "run_times": ["HSE06 relaxation and search for lower electronic states in our DFT code, 4 runs (145 atoms): 31 to 48 s each on one H100.", "HSE06 in our DFT code: both charges' relaxations, the points of both curves, and the searches for lower electronic states (145 atoms): 287 s on one H100.", "HSE06 relaxation of the perfect supercell, and band edges in the primitive cell, in our DFT code (144 atoms): 24 s on one H200.", "HSE06 electron–phonon couplings with the band edges in our DFT code (145 atoms): 136 s on one H100.", "DD-r²SCAN in our DFT code: both charges' relaxations, the points of both curves, and the searches for lower electronic states (145 atoms): 340 s on one H100.", "DD-r²SCAN relaxation of the perfect supercell, and band edges in the primitive cell, in our DFT code (144 atoms): 24 s on one H200.", "HISS in our DFT code: both charges' relaxations, the points of both curves, and the searches for lower electronic states (145 atoms): 361 s on one H100.", "HISS relaxation of the perfect supercell, and band edges in the primitive cell, in our DFT code (144 atoms): 34 s on one H200.", "r²SCAN in our DFT code: both charges' relaxations, the points of both curves, and the searches for lower electronic states (145 atoms): 1,361 s on 32 vCPUs (AMD EPYC 9755).", "r²SCAN relaxation of the perfect supercell, and band edges in the primitive cell, in our DFT code (144 atoms): 17 s on 32 vCPUs (AMD EPYC)."]}